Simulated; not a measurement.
{"formula": "ZnInGaO4", "space_group": "R3m", "property": "point defect", "of": {"defect": "Co on Ga's site"}, "method": {"name": "DD-RSH-CAM supercell at one k-point, with the atoms relaxed from where r²SCAN left them after a search in PBEsol, and corrected for its size", "program": "VASP 6.6.1, with our DFT code for the band gap and the permittivities, and pydefect 0.10.1 for the correction", "known_error": "Only four levels of V to Ni in semiconductors were checked, which were 0.5 eV from measured ones on average and up to 1.2; those tests had no relaxation in the hybrid. This method failed a later check on 3d metals on a host atom's site, though it would have passed without the cases in Ge. It missed 4 of 13 measured levels, and we allowed at most a fifth. With each missed one put at a band edge, it was off by 27% of the gap on average, and a guess of mid-gap by 28%. That leaves out 32 more, which it hadn't settled or hadn't been run for. Of the 8 in hosts other than Ge it missed 1, and was off by 19%, against that guess's 23%."}, "notes": ["Charges from +4 to −2 were calculated, in a supercell of 63 atoms whose images lie 9.9 Å apart. There, at one mean-value k-point, away from Γ, VASP relaxed 41 defect structures with PBEsol, and then, with r²SCAN, the best at each charge that the defect held. A relaxation stops, often at its first step in the second functional, once it is predicted to gain under 4 meV more in the first or 8 meV in the second, and that gain is counted. One that runs out of steps may have up to 50 meV left. The size correction (after Kumagai and Oba) uses a static permittivity of 9.4 to 13.0 by axis.", "VASP then relaxed the perfect cell and eight of the defect's structures in DD-RSH-CAM, on the same lattice. The perfect cell's atoms moved by up to 0.02 Å, which gained 0.05 eV, and the defect's structures were given the same moves beforehand. The valence-band top is the perfect cell's highest level, moved by r²SCAN's step from its k-point to the true top. The gap of 4.47 eV is DD-RSH-CAM's by our DFT code on r²SCAN's structure, plus the 0.05 eV by which relaxing widened it at the cell's k-point. DD-RSH-CAM's share of exact exchange falls from 100% at short range to 24% at long range, which is the inverse of the crystal's electronic permittivity, and is half way between at 0.3 Å.", "No charge more positive than +4 was calculated, though it may reach one, so a level may be missing. An electron that might trap itself beside it wasn't sought. Only the nearest neighbours are listed, so longer bonds may be left out.", "In our tests on nine oxides of Zn, Cd or main-group metals, DD-RSH-CAM's gap was always wider than the measured one, by 0.7 eV on average. So this gap may be too wide, and levels may lie nearer one edge or both than is given.", "The remaining notes are on the crystal's structure and ground state.", "The gap of an oxide of Zn, Cd, In or tetravalent Sn in r²SCAN is often half the real one."], "caution": "Some of these results are doubtful; see the notes after them.", "values": {"host_band_gap_eV": 4.47, "stable_charges": null, "transition_levels": [{"charges": "+4/+1", "above_valence_band_eV": null, "below_conduction_band_eV": null}, {"charges": "+1/0", "above_valence_band_eV": null, "below_conduction_band_eV": null}, {"charges": "0/-1", "above_valence_band_eV": null, "below_conduction_band_eV": null}]}, "structure": {"cell": {"a": 3.311, "c": 25.764}, "sites": [["Zn", "3a", 0, 0, 0], ["In", "3a", 0, 0, 0.2157], ["Ga", "3a", 0, 0, 0.4316], ["O", "3a", 0, 0, 0.0977], ["O", "3a", 0, 0, 0.3553], ["O", "3a", 0, 0, 0.5074], ["O", "3a", 0, 0, 0.9235]], "relaxed_in": "r²SCAN", "starting_structure": "a calculated one from the Materials Project"}, "ground_state": {"method": "r²SCAN", "program": "our DFT code", "energy_above_hull_meV_per_atom": 22, "magnetic_order": "none"}, "notes_on_the_results": {"notes": ["With r²SCAN, VASP also ran the states that are stable or nearly so in a larger supercell, of 175 atoms whose images lie 12.8 Å apart, but at a charge of +2, a carrier that was held in the first cell didn't stay localised there. So they all keep the first cell's energies, of which that state's is less sure than usual.", "As the Fermi level rises through the gap, the defect's charge seems to go from +4 to +1, then 0, then −1. (+4/+1) isn't settled: at a charge of +3, a further electron may well be held like the one before it, but this method can't show by how much. Whatever that state's energy, the charges +4 and +2 cross 1.02 eV above the valence-band top and 3.45 eV below the conduction-band bottom. The charge of +1 may not be stable at all, since the state at a charge of +3 may lie lower. (+1/0) isn't settled, and came out 2.09 eV above the valence-band top and 2.38 eV below the conduction-band bottom. (0/−1) isn't settled, and came out 2.17 eV above the valence-band top and 2.30 eV below the conduction-band bottom.", "Counting from the valence-band top, the study from r²SCAN's energies, in HSE06's gap of 3.0 eV, has (+2/+1) at 0.45 eV; (+1/0) at 1.18 eV; (0/−1) at 2.49 eV. That puts (+2/+1) 2.56 eV, (+1/0) 1.83 eV and (0/−1) 0.52 eV below HSE06's conduction-band bottom.", "At a charge of 0, with two unpaired electrons and 87% of the atoms' spin on one Co, it has 5 O at 1.86 to 1.94 Å, where Ga had 5 O at 1.91 to 1.96 Å. At a charge of −1, with three unpaired electrons and 95% of the atoms' spin on one Co, it has 5 O at 2.02 to 2.09 Å, where Ga had 5 O at 1.91 to 1.96 Å. At a charge of +1, with three unpaired electrons and 71% of the atoms' spin on one Co, it has 4 O at 1.82 to 1.88 Å, where Ga had 5 O at 1.91 to 1.96 Å (of which 1 O is now 2.60 Å away), and lies 0.3 Å off the site. At a charge of +4, with two unpaired electrons and 47% of the atoms' spin on one Co, it has 4 O at 1.77 Å, where Ga had 5 O at 1.91 to 1.96 Å (of which 1 O is now 2.67 Å away), and lies 0.3 Å off the site.", "In DD-RSH-CAM some of the charge is in a band at a charge of −2, so that state is left out.", "At a charge of −2 the run of a structure that isn't among the stable ones in r²SCAN didn't finish soundly, and is left out.", "The defect's own relaxation in DD-RSH-CAM gained 3.09 eV at +4, 1.27 eV at +2, 0.78 eV at +1, 0.03 eV at 0 and 0.04 eV at −1.", "The following capture's numbers are only for information, and aren't settled, since its level isn't. At a charge of 0 the defect can capture an electron from the conduction-band bottom, which frees 2.30 eV. The atoms then move, by 1.8 amu^½ Å in mass-weighted distance, and give 1.22 eV to phonons, so the emission peaks at 1.08 eV. Of that relaxation, 0.34 eV is the correction for the cell's size, mostly for the ions' polarisation beyond it. The motion and its forces are only those within the cell. By the forces that set off that motion, the phonons' mean energy is 79 meV, and so the Huang–Rhys factor is 15. That makes the band 0.73 eV wide at half its height in the cold, and 0.77 eV at 300 K. The two states' parabolas cross 0.24 eV up, which is the classical barrier to capture without light. Any error in DD-RSH-CAM's gap passes into these energies.", "Where Co has a partly filled d or f shell, its levels are less sure, since its starting structures and spins come from semilocal functionals, and a hybrid too can misplace such a shell. At a charge of +4 the host's own atoms have taken moments in the hybrid, which the runs without spin lack. That can make it far too stable, so these levels and energies can't be trusted.", "These further numbers aren't settled. By DD-RSH-CAM's own states, at +4, +2, +1, 0, −1 and −2, (+4/+1) lies 0.91 eV above the valence-band top.", "In r²SCAN another spin lay about as low at a charge of 0. The hybrid may not have been run with that spin, so such a charge may be more stable than it seems here.", "This defect has settled charges or levels only in r²SCAN, so no other functional confirms them.", "Across a series of dopants on Ga's site in this crystal, r²SCAN and HSE06 agree on the trend of the levels that both give as values. Among 9 dopants, 36 pairs of those levels have the same charges and lie at least 5% of the gap apart in some functional, and both put 36 of these pairs in the same order. That leaves out any level that one of them doesn't settle, on which they may agree less. On whether a dopant can turn positive, negative, both or neither anywhere in the gap, they agree for 14 of the 14 whose stable charges both give. DD-RSH-CAM has too few of those levels to be compared."]}, "run_times": {"this_property": ["Our DFT code, r²SCAN DFPT permittivity and Born charges with their ground state (7 atoms, 256 k-points, further k-points of its own for the field's response): 12 s on 16 vCPUs (AMD EPYC).", "Our DFT code, RPA@r²SCAN dielectric matrix at one q-point with its ground state (7 atoms, 16 k-points, 732 empty bands, 150 eV screening cutoff): 9 s on 4 vCPUs (AMD EPYC).", "Our DFT code, DD-RSH-CAM single point (7 atoms, 121 k-points): 15 s on 16 vCPUs (AMD EPYC).", "Our DFT code, DD-RSH-CAM's screened stand-in single point with band energies (7 atoms, 121 k-points, bands at 3 k-points): 36 s on 16 vCPUs (AMD EPYC).", "Our DFT code, r²SCAN single point (7 atoms, 121 k-points): 4 s on 4 vCPUs (AMD EPYC).", "Our DFT code, HSE06 single point with band energies (7 atoms, 121 k-points, bands at 3 k-points): 31 s on 16 vCPUs (AMD EPYC).", "Our DFT code, r²SCAN single point with band energies (7 atoms, 432 k-points, bands at 4 k-points): 5 s on 4 vCPUs (AMD EPYC).", "Our DFT code, r²SCAN DFPT Γ-point phonons, permittivity and Born charges with their ground state (7 atoms, 256 k-points, further k-points of its own for the field's response): 15 s on 16 vCPUs (AMD EPYC).", "pydefect, finite-size charge corrections, 56 runs: 1 to 4 s each on 4 vCPUs, summing to 2.2 min.", "Its runs, timed or not, include those on the perfect crystal, and the semilocal search for the defect's structures."]}}